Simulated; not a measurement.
{"formula": "Ti4Rh7Si6", "space_group": "Im-3m", "property": "optical response and colour of a metal", "method": {"name": "r²SCAN", "program": "dft", "known_error": "In our tests on 21 metals, its reflectance near 633 nm missed the measured one by 4 percentage points in the median, but by 19 to 28 in copper, TiN and AuAl₂, and in an earlier test by 38 in VN."}, "notes": ["The spectrum is that of independent particles, without local fields or spin–orbit coupling. The free electrons' damping isn't calculated, but taken as 0.1 eV. The transitions between bands are smeared by 0.1 eV, and their lifetimes, which would smooth peaks and dips, are left out.", "A reflectance is a flat surface's at normal incidence, and the colour is that of its mirror reflection in daylight. They and ε are means over polarisations. The film is free-standing and has that mean ε, and the sunlight is AM1.5G. The sphere is far smaller than the wavelength, and a value for a range is a mean over photon energy. The dip is the lowest clear local minimum from 390 to 750 nm, and its place is only rough.", "The lowest plasmon is taken as the first energy at which ε₁ rises through zero with an ε₂ under 2, or under 5 if that zero is sharp. The strongest peak of energy loss can lie far higher. Over 8 eV ε₁ often grazes zero, so the plasmon can be many eV wide, and another zero could have counted. Its energy hasn't been tested against measurement."], "structure": {"cell": {"a": 7.834}, "sites": [["Ti", "8c", 0.25, 0.25, 0.25], ["Rh", "2a", 0, 0, 0], ["Rh", "12d", 0.25, 0, 0.5], ["Si", "12e", 0.3159, 0, 0]], "relaxed_in": "r²SCAN", "starting_structure": "a calculated one from the Alexandria database"}, "values": {"unscreened_plasma_energy_of_free_electrons_eV": 1.86, "lowest_plasmon_eV": 20.45, "interband_onset_eV": null, "reflectance_percent": {"450 nm": 51, "550 nm": 56, "633 nm": 52, "650 nm": 52}, "permittivity_at_633_nm": {"ε1": 11, "ε2": 25}, "dip_in_reflectance": {"wavelength_nm": 410, "reflectance_percent": 48}, "interband_ε2": {"0.5 eV": 1.9, "0.75 eV": 8.3, "1 eV": 26, "1.25 eV": 29, "1.5 eV": 43, "2 eV": 24, "3 eV": 18, "5 eV": 9.5}, "colour_CIELAB": {"L*": 78, "a*": -3, "b*": 4, "C*": 4}, "sunlight_absorbed_by_an_opaque_piece_percent": 46, "daylight_through_a_10_nm_film_percent": 17, "absorption_of_a_small_sphere_in_water_um2_per_um3": {"400 to 700 nm": 9.8, "700 to 1350 nm": 2.7}, "mean_interband_ε2_from_800_to_2500_nm": 23}, "ground_state": {"method": "r²SCAN", "program": "dft", "energy_above_hull_meV_per_atom": 47, "magnetic_order": "none"}, "notes_on_the_results": {"notes": ["The mean ε₁ first rises through zero at 0.31 eV, but with an ε₂ of 13 that is too damped to count as a plasmon. The lowest zero that is sharp, or has little loss, is the plasmon at 20.45 eV.", "Up to 8 eV, the mean ε₂ of the transitions between bands has local peaks of 43 at 1.5 eV and 25 at 3.5 eV. It is already over 1 at 0.3 eV, the lowest energy that is looked at, so no onset is given. A clear window, in which it stays under 1 just above the plasmon, is looked for only where the plasmon lies under 5 eV.", "Between 0.5 and 5 eV, a small sphere of it in water absorbs with its most prominent peak at 4.04 eV, where its cross-section for each volume is 35 μm² per μm³ and ε is −2.5 + 12i. By 5 eV that cross-section has risen further, to 56. The sphere's plasmon needs ε₁ near −3.5 and a small ε₂."]}, "run_times": {"this_property": ["r²SCAN single point with independent-particle optics (17 atoms, 7×7×7 k-mesh, 228 bands, k·p interpolation between the k-points): 60 s on 4 vCPUs (AMD EPYC)."]}}